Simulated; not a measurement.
{"formula": "Sc6IrO12", "space_group": "R-3", "property": "quasiparticle band gap", "method": {"name": "G₀W₀ from r²SCAN, without phonons or spin–orbit coupling", "program": "VASP 6.6.1", "known_error": "We have no test on such magnets, and in our tests on 16 magnetic insulators of 3d metals, G₀W₀ from r²SCAN missed the measured gap, mostly an optical one, by 0.35 eV on average and by 1.1 at worst, and was usually too narrow."}, "notes": ["Whether the gap is direct is judged in the zone of the magnetic cell, which is twice as large as the crystal's primitive cell and folds its bands.", "Spin–orbit coupling on Ir could move the gap by tenths of an eV or more, either way.", "VASP gives the quasiparticle levels, in the ground state's magnetic order, and our own scripts extrapolate them in k-points and basis and interpolate them between k-points.", "The remaining notes are on the crystal's structure and ground state.", "The magnetic orders were compared without spin–orbit coupling, which is strong on Ir, and can change which is lowest.", "r²SCAN can choose the wrong magnetic order, or give one to a crystal that really has none."], "caution": "Some of these results are doubtful; see the notes after them.", "structure": {"cell": {"a": 9.237, "c": 8.721}, "sites": [["Sc", "18f", 0.0343, 0.2498, 0.64], ["Ir", "3a", 0, 0, 0], ["O", "18f", 0.0271, 0.188, 0.8816], ["O", "18f", 0.0252, 0.2177, 0.3953]], "relaxed_in": "r²SCAN", "starting_structure": "a calculated one from the Alexandria database"}, "values": {"band_gap_eV": 1.88, "gap_type": "indirect, but nearly direct", "least_direct_gap_eV": 1.9, "numerical_error_eV": 0.16, "band_gap_with_spin_orbit_eV": null, "band_gap_in_r²SCAN_eV": 0.95, "quasiparticle_weight_at_valence_top": 0.72, "quasiparticle_weight_at_conduction_bottom": 0.72}, "ground_state": {"method": "r²SCAN", "program": "our DFT code", "energy_above_hull_meV_per_atom": 4, "band_gap_eV": 0.95, "band_gap_with_spin_orbit_eV": 0.77, "magnetic_order": "antiferromagnetic"}, "notes_on_the_results": {"notes": ["Other k-points, in another valley or along a flat band, lie so near an edge in energy that whether the gap is direct is too close to tell.", "By their charge within the atoms' spheres, the states at the top are 49% O p and 34% Ir d, and those at the bottom 51% Ir d and 31% O p. In these runs r²SCAN's own gap is 0.95 eV. The electrons' permittivity ε∞, in the RPA on r²SCAN's orbitals, is 5.7 on the finest mesh. The quasiparticles' weights Z are 0.72 at the top and 0.72 at the bottom.", "Convergence: meshes of 2 and 8 k-points, with the screening and the empty bands cut off at 100 eV, put the two edge states 1.94 eV apart. Extrapolating the mesh changes that by 0.00 eV, and extrapolating the basis by −0.06 eV. These steps are numerical, and only their sum is G₀W₀'s gap. The basis's effect was found on a coarse mesh, in the chemical cell with parallel spins, with cutoffs of up to 380 eV, and carried to these states by a fit on their orbitals. The gap's numerical error is about ±0.16 eV, mostly from the basis.", "With spin–orbit coupling and the spins along c, the gap is 1.62 eV. The shifts are those of like states in self-consistent r²SCAN+U, at the edges' k-points and others near them in energy. That run has a U of 4 eV, starts from the collinear filling of the d orbitals, and tries no other. These values with the coupling are unsure, since on Ir the coupling may be strong enough to reorder a shell or to bring another level to the gap, which such shifts would miss.", "The remaining notes are on the crystal's structure and ground state.", "The ground state's band edges weren't searched for again with spin–orbit coupling, so its gap with that may be too wide."]}, "run_times": {"this_property": ["VASP, G₀W₀@r²SCAN quasiparticle energies with their ground state, 2 runs (100 eV screening cutoff, spin-polarised): 4.6 min (19 atoms, 4 k-points, 560 bands) and 16 min (38 atoms, 2 k-points, 1,136 bands) on 16 vCPUs.", "VASP, G₀W₀@r²SCAN quasiparticle energies with their ground state, 3 runs (spin-polarised): from 29 min (19 atoms, 4 k-points, 2,112 bands, 260 eV screening cutoff) to 2.2 h (19 atoms, 4 k-points, 3,680 bands, 380 eV screening cutoff) on 32 vCPUs (Intel Xeon), summing to 4.5 h.", "VASP, r²SCAN+U band energies with and without spin–orbit coupling, including ground states in r²SCAN and r²SCAN+U (38 atoms, 2 k-points, spin-polarised): 41 min on 16 vCPUs (AMD EPYC).", "Together these used 160 vCPU-hours."]}}